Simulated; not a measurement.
{"formula": "SrCaSe2", "space_group": "R-3m", "property": "large polarons", "method": {"name": "r²SCAN+rVV10, by Fröhlich's model and Feynman's solution of it, from the band masses, the Born charges and the vibrations at Γ, with the response to a field in r²SCAN", "program": "dft", "known_error": "In our tests on six simple semiconductors and halides, the electrons' coupling lay within 20% of the value that follows from measurements in five (listed by Devreese, arXiv:cond-mat/0004497) and was half of it in CuCl (whose measured phonon we took from memory), and holes, edges of d or f bands and compounds of Pb, Bi or Po weren't tested."}, "notes": ["Spin–orbit coupling is left out. Where an edge is made of the levels of Se, other than s levels, it can change that carrier's mass severalfold, and the other values change with the mass.", "Masses are in electron masses, at the polar phonons' energy from each band edge, and α is the Fröhlich coupling. The model leaves out short-range forces, which can trap a carrier whatever its α.", "Here k is in the reciprocal vectors of the cell that is given.", "The remaining notes are on the crystal's structure and ground state.", "The gap in r²SCAN+rVV10 is typically 20 to 30% too narrow, by our tests."], "structure": {"cell": {"a": 4.295, "c": 21.062}, "sites": [["Sr", "3a", 0, 0, 0], ["Ca", "3b", 0, 0, 0.5], ["Se", "6c", 0, 0, 0.2456]], "relaxed_in": "r²SCAN+rVV10", "starting_structure": "a calculated one from the Alexandria database"}, "values": {"electron_frohlich_coupling": 1.53, "electron_polaron_binding_meV": 46, "electron_polaron_mass_m_e": 0.54, "hole_frohlich_coupling": 1.86, "hole_polaron_binding_meV": 56, "hole_polaron_mass_m_e": 0.97, "mean_longitudinal_polar_phonon_meV": 29}, "ground_state": {"method": "r²SCAN+rVV10", "program": "dft", "energy_above_hull_meV_per_atom": 10, "magnetic_order": "none"}, "notes_on_the_results": {"notes": ["ε∞ is 4.92 and ε₀ is 10.5, and 1/ε∞ − 1/ε₀, as a mean over directions, is 0.108. The longitudinal polar modes that screen most lie between 26 and 31 meV.", "Electrons, at the zone-boundary point k = (0, 0.5, 1): the conductivity mass is 0.39, and α uses ⟨√m⟩² = 0.43. Summed over the polar modes, α is 1.53, and with a mean phonon of 29 meV the length √(ħ/2mω) is 17.4 Å. The polaron is bound by 45.6 meV, and its mass is 0.54. With the band's anisotropy, the coupling is taken to add to the polaron's mass as α = 1.73 would in a round band. By direction and band, the masses run from about 0.29 to 1.3 or more, so one mass stands for them only roughly.", "Holes, at Γ: the conductivity mass is 0.67, and α uses ⟨√m⟩² = 0.63, over 3 bands. Summed over the polar modes, α is 1.86, and with a mean phonon of 29 meV the length √(ħ/2mω) is 14.4 Å. The polaron is bound by 55.5 meV, and its mass is 0.97. The bands' mixing, which is left out, would make the polaron heavier. By direction and band, the masses run from about 0.22 to 1.1 or more, so one mass stands for them only roughly."]}, "run_times": {"this_property": ["r²SCAN+rVV10 finite-difference Γ-point phonons with their ground state (4 atoms, 108 k-points): 21 s on 4 vCPUs (AMD EPYC).", "r²SCAN DFPT permittivity and Born charges with their ground state (4 atoms, 108 k-points, further k-points of its own for the field's response): 20 s on 4 vCPUs (AMD EPYC).", "r²SCAN+rVV10 single point with band energies, 2 runs (4 atoms, 108 k-points): 9 s (bands at 98 k-points) and 10 s (bands at 56 k-points) on 4 vCPUs (AMD EPYC).", "Together these used 4.0 vCPU-minutes."]}}